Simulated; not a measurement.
{"formula": "Cs3Bi3USe8", "space_group": "R-3m", "property": "magnetic ground state among collinear orders", "method": {"name": "r²SCAN+rVV10", "program": "dft", "known_error": "On compounds of Ce, Yb and the actinides in our tests, it told rightly whether a magnet has a net moment or is an antiferromagnet in 29 of 41, and gave moments to 30 of 43 that have no magnetic order. Its competing phases and elements may have used any of our builds. Put on one zero, their energies agreed within 0.13 meV per atom in nine of ten, but about one magnetic run in fifty ended in another state."}, "notes": ["The moments are spins alone, and a site's is that within a sphere whose radius is about 0.4 of its atom's shortest bond.", "A label such as Se2 counts that element's sites, in the structure's order.", "The values with spin–orbit coupling rest on a further run, with no atom moved and the spins started along c. All the others leave it out. A small change in an actinide's spin doesn't show that the coupling matters little.", "A partly filled 5f shell has several states in r²SCAN, and a calculation can end in one that is up to 0.1 eV per atom above the lowest, with another gap and another ranking of the magnetic orders.", "The moments on uranium are the spins alone, without the orbital moment, which opposes the spin and is usually as large or larger. The real moments on uranium, and their order, may be quite different, or they may vanish.", "The fillings of the 5f orbitals in these states weren't compared, so some of the difference between them may not be a coupling of the spins.", "r²SCAN puts the filled 5f levels of uranium too high and the empty ones too low, so the real gap may be much wider than r²SCAN's.", "The ground state's band edges weren't searched for again with spin–orbit coupling, so its gap with that may be too wide. The ground state's two gaps alone don't show whether spin–orbit coupling has inverted the bands.", "With spin–orbit coupling a gap in r²SCAN+rVV10 is usually too narrow, unless the bands are inverted, so it needn't be nearer the real one than the gap without."], "caution": "Some of these results are doubtful; see the notes after them.", "structure": {"cell": {"a": 8.484, "c": 25.466}, "sites": [["Cs", "9d", 0.5, 0, 0.5], ["Bi", "9e", 0.5, 0, 0], ["U", "3a", 0, 0, 0], ["Se", "6c", 0, 0, 0.2688], ["Se", "18h", 0.1619, 0.8381, 0.0625]], "relaxed_in": "r²SCAN+rVV10", "starting_structure": "a calculated one from the Alexandria database"}, "values": {"magnetic_order": "antiferromagnetic", "kind_of_order_is_decided_in_this_method": true, "net_moment_μB_per_formula_unit": 0.0, "site_moments_μB": {"U": [2.01, -2.01], "Se2": [0.03, -0.03]}, "with_spin_orbit": {"sizes_of_spin_moments_μB": {"U": 1.83}}, "without_it_on_the_same_k_points": {"sizes_of_spin_moments_μB": {"U": 2.01}}, "list_of_orders": [{"order": "the ground state's order (spins opposed in 2/3 of the U–U pairs at 8.49 Å and 2/3 at 9.79 Å)", "energy_meV_per_magnetic_atom": -44}, {"order": "spins opposed in 2/3 of the U–U pairs at 8.49 Å and 1/3 at 9.79 Å", "energy_meV_per_magnetic_atom": -44}, {"order": "parallel spins", "energy_meV_per_magnetic_atom": 0}, {"order": "spins opposed in none of the U–U pairs at 8.49 Å and all at 9.79 Å", "energy_meV_per_magnetic_atom": 279}]}, "ground_state": {"method": "r²SCAN+rVV10", "program": "dft", "energy_above_hull_meV_per_atom": 4}, "notes_on_the_results": {"notes": ["By their coarse meshes of k-points, the list's energies can be several meV off.", "Spins are opposed in 2/3 of the U–U pairs at 8.48 Å and in 2/3 at 9.80 Å. The spins form alternating (012) layers, 6.4 Å apart. With its spins parallel, the net moment is 2.00 μB per formula unit, which counts the spin outside the spheres too.", "This is the lowest state found from five collinear starts. The list's distances and energies, per U, are from rougher runs with fewer k-points, on the structure relaxed from parallel spins. With the two compared states relaxed and with the full k-points, this state lies 45 meV per U below parallel spins. The list leaves out the state without moments, which lies at +1351. In the list, the state at +279 is a metal.", "In its magnetic order, a distortion strains the crystal by up to 0.2%, which is averaged out in the structure that is given."]}}